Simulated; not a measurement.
{"formula": "Ta3SiN", "space_group": "Cmcm", "property": "surface energy and work function", "of": {"face": "(1 0 0)", "termination": "Ta3SiN, with Ta3SiN at 1.66 Å beneath it as cut"}, "method": {"name": "r²SCAN on a slab", "program": "dft", "known_error": "In our r²SCAN tests, work functions were 0.2 eV too low on average and up to 0.7 (37 faces of 16 crystals), and five elements' mean surface energies within 21% of measurement; compounds' are untested."}, "notes": ["The surface stress is rough: in our test on one face of a metal, it went from 0.8 to 1.9 N/m with the mesh and the thickness.", "The cut breaks 38.2 Ta–Ta (2.95 to 3.31 Å), 14.3 Ta–Si (2.56 to 2.60 Å) and 9.6 Ta–N (2.23 Å) bonds per nm², for the two new faces together.", "The slab is bare and stoichiometric. A learned potential (PET-OMat) chose its cut and starting positions, from which r²SCAN relaxed it. A reconstruction may have been missed, and no other thickness was tried.", "The values leave out spin–orbit coupling."], "structure": {"cell": {"a": 3.314, "b": 10.337, "c": 8.103}, "sites": [["Ta", "4c", 0, 0.0583, 0.25], ["Ta", "8f", 0, 0.3612, 0.051], ["Si", "4c", 0, 0.7467, 0.25], ["N", "4a", 0, 0, 0]], "relaxed_in": "r²SCAN", "starting_structure": "a calculated one from the Alexandria database", "slab": {"atoms": 70, "thickness_A": 11.6, "surface_cell": {"a": 8.1, "b": 10.34, "gamma": 90.0}}}, "values": {"surface_energy_J_per_m2": 2.73, "work_function_eV": 3.99, "tensile_surface_stress_averaged_over_directions_N_per_m": 2.0, "outer_atoms_move_out_from_slab_middle_A": {"Ta": -0.15, "Si": 0.25, "N": -0.17}}, "ground_state": {"method": "r²SCAN", "program": "dft", "energy_above_hull_meV_per_atom": 84, "magnetic_order": "none"}, "run_times": {"this_property": ["The learned potential PET-OMat, first guess at the structure, which DFT may not use (10 atoms): 10 s on 4 vCPUs (AMD EPYC).", "The learned potential PET-OMat, screening and relaxations of candidate slabs, 3 runs (at most 112 atoms): from 33 s (1 face) to 3.6 min (14 faces) on 16 vCPUs, summing to 4.8 min.", "r²SCAN relaxation in a fixed cell (50 atoms, 30 k-points, cell with vacuum, 6 steps): 5 s on one H100 GPU.", "r²SCAN relaxation in a fixed cell, 2 runs (cell with vacuum): 46 s (20 atoms, 121 k-points, 7 steps) and 50 s (70 atoms, 20 k-points, 6 steps) on 16 vCPUs (AMD EPYC).", "r²SCAN single point, 2 runs: 35 s (10 atoms, 1,568 k-points) and 3.8 min (50 atoms, 56 k-points, cell with vacuum) on 4 vCPUs.", "r²SCAN single point, 4 runs: from 16 s (10 atoms, 1,360 k-points) to 58 s (70 atoms, 42 k-points, cell with vacuum) on 16 vCPUs, summing to 2.4 min.", "Together these used 2.6 vCPU-hours and 5 s of an H100.", "These runs were for 3 cuts of its faces together."]}}